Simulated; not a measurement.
{"formula": "Ti12PtAl3", "space_group": "P4/mmm", "property": "electric field gradients and quadrupole couplings", "method": {"name": "r²SCAN", "program": "dft", "known_error": "These runs use the DFT code's usual PAW data, as the ground state did."}, "notes": ["The gradients are for atoms at rest. Vzz is the tensor's principal value of largest size. A coupling is the size of eQVzz/h, for the isotope's tabulated quadrupole moment Q (Stone, IAEA, INDC(NDS)-0833, 2021). A site's number counts its element's sites in the structure's order.", "Spin–orbit coupling is left out, which can move the gradients at and beside Pt. In our tests it moved some heavy elements' by next to nothing, and Bi's in Bi₂Se₃ by over half.", "We haven't compared a gradient at Pt with measurement, so the known error doesn't cover it.", "The gradients are those of the magnetic state, whose order, uneven filling of the orbitals or slight distortion can give a site a gradient or an asymmetry that the structure's symmetry forbids. Where it makes a site's atoms differ, the largest is given. An NQR line leaves out the hyperfine field of that order, which would split it."], "caution": "Some of these results are doubtful; see the notes after them.", "structure": {"cell": {"a": 4.001, "c": 16.419}, "sites": [["Ti", "1a", 0, 0, 0], ["Ti", "1b", 0, 0, 0.5], ["Ti", "2g", 0, 0, 0.2484], ["Ti", "4i", 0, 0.5, 0.1253], ["Ti", "4i", 0, 0.5, 0.3758], ["Pt", "1c", 0.5, 0.5, 0], ["Al", "1d", 0.5, 0.5, 0.5], ["Al", "2h", 0.5, 0.5, 0.2489]], "relaxed_in": "r²SCAN", "starting_structure": "a calculated one from the Alexandria database"}, "values": {"sites": {"Ti1": {"Vzz_1e21_V_per_m2": 1.63, "asymmetry": 0.0, "isotope": "49Ti", "quadrupole_coupling_size_MHz": 9.74, "highest_NQR_line_MHz": 2.09}, "Ti2": {"Vzz_1e21_V_per_m2": -1.63, "asymmetry": 0.0, "isotope": "49Ti", "quadrupole_coupling_size_MHz": 9.76, "highest_NQR_line_MHz": 2.09}, "Ti3": {"Vzz_1e21_V_per_m2": -2.01, "asymmetry": 0.0, "isotope": "49Ti", "quadrupole_coupling_size_MHz": 12.0, "highest_NQR_line_MHz": 2.57}, "Ti4": {"Vzz_1e21_V_per_m2": 0.44, "asymmetry": 0.89, "isotope": "49Ti", "quadrupole_coupling_size_MHz": 2.64, "highest_NQR_line_MHz": 0.517}, "Ti5": {"Vzz_1e21_V_per_m2": -1.12, "asymmetry": 0.83, "isotope": "49Ti", "quadrupole_coupling_size_MHz": 6.7, "highest_NQR_line_MHz": 1.33}, "Pt": {"Vzz_1e21_V_per_m2": -1.62, "asymmetry": 0.0, "Vzz_axis": "along c"}, "Al1": {"Vzz_1e21_V_per_m2": 0.0}, "Al2": {"Vzz_1e21_V_per_m2": -0.19, "asymmetry": 0.0, "isotope": "27Al", "quadrupole_coupling_size_MHz": 0.688, "highest_NQR_line_MHz": 0.206}}}, "ground_state": {"method": "r²SCAN", "program": "dft", "energy_above_hull_meV_per_atom": 66, "magnetic_order": "antiferromagnetic", "kind_of_order_is_decided_in_this_method": false}, "notes_on_the_results": {"notes": ["By Löwdin's projections in the DFT code, Pt's d orbitals hold 8.90 electrons, and dxy + dx²−y² − (dxz + dyz)/2 − dz² is 0.00, with z along the axis of Vzz. These counts move charge from anions to cations, so they compare only between sites with like neighbours, and to about 0.03 electron. A positive imbalance makes Vzz more positive, but uneven p orbitals, which aren't counted, often outweigh it.", "At Al1, Vzz is under 0.005 in size, and is counted as zero.", "The gradient at Pt is what is left of large parts that cancel.", "At Ti1, Ti2, Ti3, Ti4, Ti5 and Al2, a coarser mesh of k-points may change the gradient by up to a quarter, or by 0.04 × 10²¹ V/m² where it is small.", "Where the asymmetry is near 1, Vzz's sign and axis say little.", "The remaining notes are on the crystal's structure and ground state.", "The magnetic order is undecided, since the lowest states are too close to rank with confidence. DFT often gives a metal weak moments that the real one lacks, so this one's may not be real."]}, "run_times": {"this_property": ["r²SCAN single point with electric field gradients (16 atoms, 726 k-points, spin-polarised): 17 min on 4 vCPUs (Intel Xeon).", "r²SCAN single point with electric field gradients on a coarser k-mesh as a check (16 atoms, 324 k-points, spin-polarised): 4.8 min on 4 vCPUs (Intel Xeon).", "r²SCAN single point (16 atoms, 864 k-points, spin-polarised): 2.3 min on 16 vCPUs (AMD EPYC).", "Together these used 2.1 vCPU-hours."]}}